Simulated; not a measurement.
{"formula": "YbPO4", "space_group": "I4_1/amd", "property": "relaxed structure and ground state", "method": {"name": "LDA", "program": "dft", "in_general": "The crystal is relaxed with density functional theory in a plane-wave PAW code, using LDA, the local density approximation, with spin. DFT starts from a learned potential's guess (PET-MAD or PET-OMat) where that lies near the starting structure, and from the starting structure too where the guess goes far. A few collinear magnetic orders are tried wherever a moment survives, and the relaxation keeps the starting symmetry unless such an order lowers it. All this is at 0 K, for perfectly ordered crystals, without zero-point energy, spin–orbit coupling, a Hubbard U or long-range dispersion forces.", "caveats": ["The ground state's runs didn't search the filling of the open d or f shell, so a state of lower energy, perhaps with a gap, may have been missed.", "Its PAW files were made for PBE, and in tests two programs' LDA formation energies typically differed by 0.01 eV per atom, and by 0.02 in oxides."]}, "notes": ["Yb's 4f electrons are in the valence. Functionals often place such levels poorly, and we haven't tested LDA on them."], "structure": {"origin_choice": 2, "cell": {"a": 6.744, "c": 5.931}, "sites": [["Yb", "4a", 0, 0.75, 0.125], ["P", "4b", 0, 0.25, 0.375], ["O", "16h", 0, 0.0724, 0.213]], "relaxed_in": "LDA", "starting_structure": "a measured one from the Crystallography Open Database", "before_relaxation": {"space_group": "I4_1/amd", "origin_choice": 2, "cell": {"a": 6.809, "c": 5.964}, "sites": [["Yb", "4a", 0, 0.75, 0.125], ["P", "4b", 0, 0.25, 0.375], ["O", "16h", 0, 0.074, 0.215]]}}, "values": {"volume_Å3_per_atom": 11.24, "density_g_per_cm3": 6.6, "formation_energy_eV_per_atom": -3.1, "band_gap_eV": 0.0, "magnetic_order": "ferromagnetic", "net_spin_moment_μB_per_formula_unit": 1.0, "largest_atomic_spin_moment_μB": 0.83}, "measured": ["Measured at an unlisted temperature: a = 6.809 Å and c = 5.964 Å (Ni et al., American Mineralogist 80, 21, 1995; COD 9001660). The relaxed volume is 2.4% smaller. In the measured cell, the relaxed fractional coordinates put every atom within 0.02 Å of its measured place."], "notes_on_the_results": {"notes": ["Relaxed YbPO₄: space group I4_1/amd, 12 atoms in the primitive cell, 11.24 Å³ per atom, 6.60 g/cm³", "Neighbours: Yb has 8 O (4 at 2.24 and 4 at 2.34 Å) [distorted YbO₈ triangular dodecahedron]. P has 4 O at 1.54 Å. O has 1 P at 1.54 Å and 2 Yb at 2.24 and 2.34 Å. The shortest Yb–Yb distance is 3.68 Å.", "Formation energy: −3.100 eV per atom, from fcc Yb (space group Fm-3m), black P (space group Cmce; measured enthalpies start from red P or else from white P, which lies higher) and O₂ molecules.", "Magnetism: ferromagnetic, with a net moment of 1.00 μB per formula unit (μ₀M = 0.173 T). The moments within atomic spheres, whose radii are about 0.4 of each atom's shortest bond and so grow with it, are Yb 0.83, O 0.03 μB.", "This is the lowest state found from 12 collinear starts. On the structure relaxed from parallel spins, rougher runs with fewer k-points give the states these energies in meV per Yb, by the share of Yb–Yb pairs that are opposed: parallel, 0; 1/4 at 3.68 Å, 1/4 at 5.58 Å and half at 5.62 Å, +15.2; 1/4 at 3.68 Å, 3/4 at 5.58 Å and half at 5.62 Å, +26; half at 3.68 Å, half at 5.58 Å and all at 5.62 Å, +27; all at 3.68 Å, all at 5.58 Å and none at 5.62 Å, +57. An order that turns over less often, as with two layers up and two down, or unevenly, as with one spin in four, lies closer to parallel spins, at +15.2 meV per Yb in the rougher runs, but isn't counted as the best other state. The list leaves out further states, from +29 up.", "Band gap (LDA): none, so it is a metal. The density of states at the Fermi level, averaged over about 0.1 eV, is 1.91 per eV per atom. Its spin polarisation is 100%, in favour of the minority spin. It is a half-metal: the majority spin has a gap of 6.09 eV, with the Fermi level 0.40 eV above the gap's lower edge."]}, "run_times": {"this_calculation": ["LDA single point, 14 runs: from 2 s (12 atoms, 5×5×5 k-mesh, light settings) to 31 s (12 atoms, 5×5×5 k-mesh, spin-polarised, light settings) on 4 vCPUs (AMD EPYC), summing to 3.0 min.", "LDA single point, 4 runs (spin-polarised, light settings): from 11 s (24 atoms, 96 k-points) to 23 s (48 atoms, 48 k-points) on 16 vCPUs, summing to 65 s.", "LDA relaxation, 2 runs (12 atoms, spin-polarised): 42 s (256 k-points, 8 steps) and 66 s (288 k-points, 9 steps) on 16 vCPUs (AMD EPYC).", "LDA single point with band energies (12 atoms, 9×9×9 k-mesh, bands at 150 k-points, spin-polarised): 43 s on 16 vCPUs (Intel Xeon).", "LDA single point with band energies (12 atoms, 9×9×9 k-mesh, bands at 8 k-points, spin-polarised): 18 s on 4 vCPUs (AMD EPYC).", "Together these used 71 vCPU-minutes."]}}